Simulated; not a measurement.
{"formula": "Cu2MnV3(PO4)6", "space_group": "P1", "property": "Bader charges", "method": {"name": "r²SCAN+U (U = 1.7 eV on Mn and 1 eV on V), with Bader's analysis of the density", "program": "our DFT code", "known_error": "In our tests on over 100 crystals, our DFT code's and VASP's mean charges of an element differed by 0.01 e in the median, and by about 0.3 e at most, in perchlorates, where our DFT code's match a calculation with all the electrons."}, "notes": ["Sites are numbered by element in the order of the structure's list, and are given only where an element's atoms differ by 0.05 e or more.", "A Bader charge is not an oxidation state: in a salt it's usually smaller, and in an alloy it also counts how the atoms share the space.", "Our own script averages the atoms' charges, and gives any maximum of the density on a bond between two like atoms of a non-metal or metalloid to those atoms.", "Electrons between the atoms, as in an electride, count as an atom's unless the density has a maximum there.", "The remaining notes are on the crystal's structure and ground state.", "r²SCAN binds monovalent Cu in oxides too weakly against divalent Cu and the metal, by about 0.1 eV for each Cu atom in our test against measurement. So it makes Cu₂O unstable against CuO and Cu, though the real one is stable.", "r²SCAN+U can choose the wrong magnetic order, or give one to a crystal that really has none.", "With a U, an order of the d orbitals can distort a crystal far more than it really does."], "caution": "The crystal's structure or ground state is in some doubt; see the notes after the results.", "structure": {"cell": {"a": 8.279, "b": 8.381, "c": 8.492, "alpha": 118.15, "beta": 91.58, "gamma": 118.88}, "sites": [["Cu", "1a", 0, 0, 0], ["Cu", "1a", 0.4953, 0.9894, 0.492], ["Mn", "1a", 0.3598, 0.2814, 0.6411], ["V", "1a", 0.1391, 0.7085, 0.8537], ["V", "1a", 0.6401, 0.7093, 0.3538], ["V", "1a", 0.8564, 0.2805, 0.1359], ["P", "1a", 0.0412, 0.7789, 0.241], ["P", "1a", 0.2501, 0.5012, 0.4611], ["P", "1a", 0.4491, 0.2072, 0.9605], ["P", "1a", 0.5492, 0.7874, 0.0356], ["P", "1a", 0.7457, 0.4825, 0.5303], ["P", "1a", 0.9549, 0.1996, 0.7419], ["O", "1a", 0.0536, 0.815, 0.0775], ["O", "1a", 0.0884, 0.3373, 0.2666], ["O", "1a", 0.1134, 0.1704, 0.6825], ["O", "1a", 0.1933, 0.6238, 0.6217], ["O", "1a", 0.2363, 0.9362, 0.3998], ["O", "1a", 0.249, 0.0222, 0.9381], ["O", "1a", 0.3055, 0.3669, 0.4901], ["O", "1a", 0.379, 0.8079, 0.9953], ["O", "1a", 0.4175, 0.6803, 0.4434], ["O", "1a", 0.4439, 0.1872, 0.771], ["O", "1a", 0.4907, 0.424, 0.1225], ["O", "1a", 0.5229, 0.5835, 0.8796], ["O", "1a", 0.5581, 0.8087, 0.2268], ["O", "1a", 0.5814, 0.2998, 0.5429], ["O", "1a", 0.6072, 0.1724, 0.9987], ["O", "1a", 0.6848, 0.6135, 0.4976], ["O", "1a", 0.7484, 0.982, 0.0676], ["O", "1a", 0.7561, 0.0231, 0.5771], ["O", "1a", 0.8114, 0.3744, 0.3714], ["O", "1a", 0.8808, 0.8053, 0.3072], ["O", "1a", 0.9107, 0.655, 0.7229], ["O", "1a", 0.9345, 0.168, 0.9084], ["O", "1a", 0.9846, 0.5456, 0.1629], ["O", "1a", 0.9974, 0.4233, 0.8034]], "relaxed_in": "r²SCAN+U (U = 1.7 eV on Mn and 1 eV on V)", "starting_structure": "a calculated one from the Materials Project"}, "values": {"mean_charges_e": {"Cu": 1.19, "Mn": 1.99, "V": 2.31, "P": 3.9, "O": -1.45}, "charges_of_unlike_sites_e": {"Cu1": 1.16, "Cu2": 1.21, "O1": -1.44, "O2": -1.44, "O3": -1.49, "O4": -1.45, "O5": -1.49, "O6": -1.45, "O7": -1.47, "O8": -1.4, "O9": -1.43, "O10": -1.44, "O11": -1.45, "O12": -1.52, "O13": -1.43, "O14": -1.46, "O15": -1.43, "O16": -1.42, "O17": -1.44, "O18": -1.45, "O19": -1.45, "O20": -1.44, "O21": -1.42, "O22": -1.44, "O23": -1.41, "O24": -1.44}, "mean_basin_volumes_Å3": {"Cu": 11.6, "Mn": 7.6, "V": 6.9, "P": 2.8, "O": 14.9}}, "ground_state": {"method": "r²SCAN+U", "program": "our DFT code", "energy_above_hull_meV_per_atom": 39, "magnetic_order": "ferrimagnetic", "kind_of_order_is_decided_in_this_method": false}, "notes_on_the_results": {"notes": ["The remaining notes are on the crystal's structure and ground state.", "The crystal's relaxation began in space group R3 with 36 atoms in the primitive cell, and didn't keep that symmetry.", "The magnetic order is undecided, since the lowest states are too close to rank with confidence.", "The ground state's Fermi level lies about 0.1 eV above a gap of about 0.5 eV, with 1 electron between them for every 36 atoms.", "The crystal comes out as a metal with its U, which suits insulators: a U favours moments, and an order of charges or orbitals that would open a gap can be missed."]}, "run_times": {"this_property": ["Our DFT code, r²SCAN+U single point with Bader charges (36 atoms, 6×6×6 k-mesh, spin-polarised): 11 min on 16 vCPUs (AMD EPYC)."]}}